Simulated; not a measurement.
{"formula": "ZnCO3", "space_group": "R-3c", "property": "point defect", "of": {"defect": "Cu on Zn's site"}, "method": {"name": "HSE06 supercell at one k-point, with the atoms held where r²SCAN left them after a search in PBEsol, and corrected for its size", "program": "VASP 6.6.1, with our DFT code for the band gap and the permittivities, and pydefect 0.10.1 for the correction", "known_error": "Only two deep acceptors' levels were checked, which were 0.06 and 0.13 eV deeper than measured."}, "notes": ["Charges from +1 to −3 were calculated, in a supercell of 110 atoms whose images lie 10.3 Å apart. There, at one mean-value k-point, away from Γ, VASP relaxed 15 defect structures with PBEsol, and then, with r²SCAN, the best at each charge that the defect held. A relaxation stops, often at its first step in the second functional, once it is predicted to gain under 4 meV more in the first or 8 meV in the second, and that gain is counted. One that runs out of steps may have up to 50 meV left. The size correction (after Kumagai and Oba) uses a static permittivity of 8.9 to 10.1 by axis.", "Where Cu has a partly filled d or f shell, its levels are less sure, since its structures and spins come from semilocal functionals, and a hybrid too can misplace such a shell.", "Each charge's spin was chosen at a k-point that splits degenerate levels, and in PBEsol unless another came close there, so a higher one may be the true one. Only the nearest neighbours are listed, so longer bonds may be left out.", "The remaining notes are on the crystal's structure and ground state.", "The gap in r²SCAN is typically 20 to 30% too narrow, by our tests."], "caution": "Some of these results are doubtful; see the notes after them.", "structure": {"cell": {"a": 4.65, "c": 14.959}, "sites": [["Zn", "6b", 0, 0, 0], ["C", "6a", 0, 0, 0.25], ["O", "18e", 0.2763, 0, 0.25]], "relaxed_in": "r²SCAN", "starting_structure": "a measured one from the Crystallography Open Database"}, "values": {"host_band_gap_eV": 5.83, "stable_charges": [1, 0, -1], "transition_levels": [{"charges": "+1/0", "above_valence_band_eV": 0.45, "below_conduction_band_eV": 5.38}, {"charges": "0/-1", "above_valence_band_eV": 3.55, "below_conduction_band_eV": 2.27}]}, "ground_state": {"method": "r²SCAN", "program": "our DFT code", "energy_above_hull_meV_per_atom": 0, "magnetic_order": "none"}, "notes_on_the_results": {"notes": ["VASP then ran HSE06 on three of the defect's structures and on the perfect cell, with the atoms held. Those are the states that were stable in r²SCAN or might become so, with any other spin that lay lowest in PBEsol but that neither of the two could hold, and the hybrid hasn't tested any other charge. The valence-band top is the perfect cell's highest level, moved by r²SCAN's step from its k-point to the true top, and the gap of 5.8 eV is HSE06's by our DFT code.", "As the Fermi level rises through the gap, the defect's charge goes from +1 to 0, then −1. (+1/0) lies 0.45 eV above the valence-band top and 5.38 eV below the conduction-band bottom. (0/−1) lies 3.55 eV above the valence-band top and 2.27 eV below the conduction-band bottom.", "Counting from the valence-band top, the study from r²SCAN's energies, in the same gap, has (+1/0) at 1.29 eV; (0/−1) at 3.42 eV.", "At a charge of −1, it has 6 O at 2.19 Å, where Zn had 6 O at 2.11 Å. At a charge of 0, with one unpaired electron and 81% of the atoms' spin on one Cu, it has 6 O at 2.01 to 2.20 Å, where Zn had 6 O at 2.11 Å. At a charge of +1, with two unpaired electrons and 51% of the atoms' spin on one Cu, it has 6 O at 2.03 Å, where Zn had 6 O at 2.11 Å.", "HSE06 often makes so wide a gap too narrow, by a few tenths of an eV or, in the widest, by over 2 eV, so levels may lie further from one edge or both than is given, and one just inside the true gap may be missed.", "The remaining notes are on the crystal's structure and ground state.", "Learned potentials relaxed some other structures of this formula and put them higher, and DFT didn't calculate them, so one may still be lower."]}, "run_times": {"this_property": ["Our DFT code, r²SCAN single point (10 atoms, 100 k-points): 6 s on 4 vCPUs (AMD EPYC).", "Our DFT code, HSE06 single point with band energies (10 atoms, 4×4×4 k-mesh, bands at 2 k-points): 12 s on 16 vCPUs (AMD EPYC).", "Our DFT code, r²SCAN single point with band energies (10 atoms, 200 k-points, bands at 4 k-points): 6 s on 4 vCPUs (AMD EPYC).", "Our DFT code, r²SCAN DFPT Γ-point phonons, permittivity and Born charges with their ground state (10 atoms, 100 k-points, further k-points of its own for the field's response): 12 s on 16 vCPUs (AMD EPYC).", "pydefect, finite-size charge corrections, 17 runs: 2 to 3 s each on 4 vCPUs, summing to 38 s.", "Its runs, timed or not, include those on the perfect crystal, and the semilocal search for the defect's structures."]}}